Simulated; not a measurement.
{"formula": "K2ZrF6", "space_group": "C2/c", "property": "lattice thermal conductivity", "of": {"temperature_K": 600}, "method": {"name": "the phonons' Boltzmann equation with three-phonon, four-phonon and isotope scattering, and wave-like tunnelling between branches, on forces from r²SCAN", "program": "The DFT code, phono3py 4.13 and FourPhonon 1.3, with our own scripts for the force constants", "known_error": "In our tests near 300 K, some in PBEsol, crystals that were too anharmonic for this method or had imaginary modes came out at 0.3 to 4 times the measured value."}, "notes": ["An element's sites are numbered in the order in which the structure lists them.", "Wavevectors q are in the reciprocal axes of the conventional cell. After ≡ comes the shortest equivalent one.", "The remaining notes are on the crystal's structure and ground state.", "The gap of a halide in r²SCAN is typically 25 to 35% too narrow, by our tests."], "caution": "Some of these results are doubtful; see the notes after them.", "structure": {"cell": {"a": 6.554, "b": 11.377, "c": 6.937, "beta": 90.96}, "sites": [["K", "8f", 0.0235, 0.157, 0.0031], ["Zr", "4e", 0, 0.4529, 0.25], ["F", "8f", 0.039, 0.4004, 0.9546], ["F", "8f", 0.1909, 0.307, 0.2796], ["F", "8f", 0.209, 0.015, 0.2851]], "relaxed_in": "r²SCAN", "starting_structure": "a measured one from the Crystallography Open Database"}, "values": {"conductivity_W_per_m_K": null}, "ground_state": {"method": "r²SCAN", "program": "dft", "energy_above_hull_meV_per_atom": 0, "magnetic_order": "none"}, "notes_on_the_results": {"notes": ["The conductivity isn't settled, since at 600 K the calculated widths of its phonons are on average 14.0% of their frequencies, and we trust this perturbation theory only up to 8%. Without four-phonon scattering, whose calculated rates are unsure once they are so high, the mean width would be 9.3%. The fitted force constants give no imaginary phonon.", "The solution itself came to 0.90 W/(m K), as a mean over directions. That and the figures below may be far off, and count as no values. In our tests, crystals that were too anharmonic mostly came out at 0.4 to 0.9 times their measured conductivities, but CuI at 4 times. The force constants were fitted to the forces in 78 randomly displaced supercells, with Born charges found by perturbation theory with r²SCAN.", "By direction, the solution came to 0.97 W/(m K) along a, 0.71 along b and 1.02 along c, and its principal values are 0.71, 0.92 and 1.07. The lowest lies along b.", "The heat capacity is 2.78 MJ/(m³ K). In displacements as large as classical thermal motion's, the cubic forces are 26% of the harmonic ones. The strongest bonds set that figure, which says little of a loosely held atom. Over all the modes, most of which carry little heat, the phonons' widths are on average 14.0% of their frequencies, and would be 9.3% without four-phonon scattering. Four-phonon collisions make 29% of the scattering of those that carry the heat.", "Half of the heat is carried by phonons below 59 cm⁻¹, and nine tenths below 457, in a spectrum that reaches 561. Half is carried by free paths of over 1.3 nm, in modes that hold 1.6% of the heat capacity. Half is carried by phonons that are faster than 2.4 km/s, and half by those that live longer than 0.58 ps. These medians follow whichever modes still carry the heat, so more scattering can raise them.", "By frequency, in steps of 50 cm⁻¹ from zero, the shares of the heat are 44, 18, 8, 3, 3, 5, 2, 2, 3 and 6%, with 4% above 500. By branch, counted from the lowest at each wavevector, the first 6 carry 18, 19, 18, 3, 1 and 1%, and the other 48 together 39%.", "These are the 8 modes with the largest shares of the heat on this mesh of 490 wavevectors, each with its number of equivalent wavevectors, its frequency, speed and lifetime, and their joint share: branch 3 at q = (0, 1/5, 0), ×2, 26 cm⁻¹, 4.3 km/s, 7.5 ps, 3.7%; branch 3 at q = (1/7, 1/5, 0), ×4, 42 cm⁻¹, 4.4 km/s, 2.5 ps, 2.8%; branch 3 at q = (1/7, 0, 0), ×2, 36 cm⁻¹, 4.9 km/s, 2.8 ps, 2.4%; branch 2 at q = (1/7, 1/5, 0), ×4, 26 cm⁻¹, 2.7 km/s, 3.6 ps, 1.6%; branch 2 at q = (0, 1/5, 0), ×2, 16 cm⁻¹, 2.6 km/s, 8.1 ps, 1.5%; branch 1 at q = (1/7, 0, 0), ×2, 17 cm⁻¹, 2.5 km/s, 6.3 ps, 1.5%; branch 3 at q = (0, 1/5, 1/7), ×4, 39 cm⁻¹, 3.8 km/s, 1.6 ps, 1.3%; branch 1 at q = (0, 0, 1/7), ×2, 15 cm⁻¹, 2.4 km/s, 6.0 ps, 1.2%. The modes nearest Γ also stand for the longer waves that the mesh misses, so their shares, and those of the lowest frequencies, depend on the mesh. The four-phonon rates are sampled at random, so the lifetime and share of a mode that is scattered mostly that way can be far off.", "It would be 19% higher without four-phonon scattering, the same with one isotope of each element, and the same by relaxation times, which treat every collision as resisting the flow. Tunnelling between modes gives 59% of it, or 0.53 W/(m K), which is left out of the shares of the heat above. Our own correction for the longest sound waves, which phono3py's mesh samples poorly, gives 4% of the conductivity. In grains of 100 nm, whose walls scatter every phonon, it is 0.88 W/(m K), or 98% as much. That includes 0.53 W/(m K) of tunnelling, which was calculated again with the walls' scattering added to the modes' widths. Of the heat in those grains, tunnelling aside, half is carried below 65 cm⁻¹ and nine tenths below 462, and the lowest three branches carry 52%. With tunnelling, the conductivity within such a grain is 0.95 W/(m K) along a, 0.68 along b and 1.01 along c. Tunnelling isn't calculated again for the mean values without four-phonon scattering and with one isotope of each element, but is held at 0.53 W/(m K).", "By the fitted force constants, the lowest optical mode at Γ is 60 cm⁻¹, with 72% of its kinetic energy on F (33% on F3 and 21% on F2), 17% on K and 11% on Zr; and the lowest mode of the waves that double the cell, at the zone-boundary point q = (1, 0, 0) ≡ (0, 1, 0), is 36 cm⁻¹, with 56% of its kinetic energy on F (31% on F3 and 19% on F1), 32% on Zr and 12% on K. Under 40 cm⁻¹ the fit can be off by tens of cm⁻¹, and can hide a weak instability. A mode can be low because its atoms are heavy, so these shares needn't show which atom is held most loosely.", "At 600 K its phonons are strongly damped. Heat then also shifts their frequencies, which is left out, and can change the value by a third or more.", "A separate calculation of its harmonic spectrum, by frozen waves, found no imaginary mode at its own wavevectors."]}, "run_times": {"this_property": ["Drawing of randomly displaced supercells: 2 s on 4 vCPUs (Intel Xeon).", "r²SCAN single point, 76 runs: from 5 s (72 atoms, 4 k-points) to 15 s (72 atoms, 2×2×2 k-mesh) on 16 vCPUs (AMD EPYC), summing to 12 min.", "r²SCAN single point, 6 runs (54 atoms, 4 k-points): 13 to 16 s each on 4 vCPUs (AMD EPYC), summing to 89 s.", "r²SCAN DFPT permittivity and Born charges with their ground state (18 atoms, 36 k-points, further k-points of its own for the field's response): 12 s on 16 vCPUs (AMD EPYC).", "phono3py and FourPhonon, phonon Boltzmann transport with three-phonon scattering and randomly sampled four-phonon processes, after a fit of force constants to given forces (18 atoms, 490 three-phonon q-points): 7.5 min on 16 vCPUs (AMD EPYC).", "Together these used 5.2 vCPU-hours."]}}